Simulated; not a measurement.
{"material": "amorphous SiO₂/largely crystalline HfO₂ with an oxide layer of Pm, at 10.9×10¹⁴ cations/cm²", "family": "thinner and thicker dipole layers between amorphous silica and largely crystalline hafnia", "design": {"dopant": "Pm", "codopant": null, "share": 50, "cations": 12}, "added_cations_1e14_per_cm2": {"Pm": 10.88}, "method": "Learned potentials made this structure. NEP89 quenched the two films, and PET-MAD relaxed them, and then, with every mass set to 25 u, melted the middle of the stack at 5000 K, held it at 3200 K for 4.5 ps, cooled it to 1400 K in 9 ps and then to 100 K, and relaxed it. r²SCAN in our DFT code at 500 eV (PAW, Γ point, dipole correction) then relaxed it for up to 12 steps, towards 0.12 eV/Å. Atoms tagged 0 stayed where the potentials put them, and those tagged 2 moved as one body. The undoped stacks' and crystalline oxides' values were calculated beforehand in our DFT code, with the same PAW files. A threshold shift is the vacuum step of a blank, which is the same stack with a layer of HfO₂, less this stack's. The learned potential is poor for open 4f shells, so it melted La in place of Pm, and only the DFT relaxation tells the two apart. There Pm is trivalent, with its 4f electrons held in the core, so their levels are left out of the gap. The blank's layer has as many cations as this one. What HSE06 adds to the blank is taken from a blank with eight. No cell was tested for whether bonds still join the silica to the hafnia.", "check_against_measurements": "At this dose the method failed its check. With La, Al and Y, mean shifts from the blank were 0.37 V off, where predicting no shift gives 0.29, though the three came out in the measured order. From the stack with no layer, which wasn't the check's zero, they were 0.20 V off. The measured values were interpolated or scaled from other doses, and the other elements and quantities are unchecked at this one. No measured shift was compared for Pm.", "limits": "There is no silicon channel, gate metal or fixed charge, and the layer was put at the interface by hand. The potentials have no explicit long-range electrostatics. PET-MAD's energies favour large dipoles more than r²SCAN's do, so it probably exaggerates differences between layers. The slab's free faces can set its gap. The melt's height is fixed by an assumed volume for each oxide, which the added thickness mostly repeats.", "note": "This is one small glass. Its step scatters from glass to glass by 0.6 to 1.2 V, depending on the layer, so only the mean of many is a prediction. A state's shares are as our DFT code divides it among the atoms, and another division would give other shares.", "caution": "Some of these results are doubtful; see the notes after them.", "zero_of_the_shifts": "The blank only adds HfO₂ to HfO₂, which should shift nothing, yet its vacuum step lies 0.41 ± 0.05 V from that of the stack with no layer, for an unknown cause. So the zero of these shifts is unsure by about that much, and those from the blank were mostly more negative than the measured ones.", "threshold_shift_of_all_cells_V": {"mean": -0.833, "standard_error": 0.078, "cells": 128, "mean_from_the_stack_with_no_layer": -0.423}, "r2SCAN": {"vacuum_step_hafnia_less_silica_eV": 0.014, "slab_gap_eV": 3.354, "highest_filled_state_shares": {"O": 0.95, "Si": 0.0, "Hf": 0.03, "Pm": 0.02}, "lowest_empty_state_shares": {"O": 0.51, "Si": 0.11, "Hf": 0.0, "Pm": 0.39}, "threshold_shift_V": -1.818, "largest_force_left_eV_per_angstrom": 0.07, "dopants": {"Pm": {"effective_coordination_number": 5.36, "oxygen_bond_angstrom": 2.352, "share_of_its_oxygens_on_Si": 0.47, "share_of_its_oxygens_on_Hf": 0.47}}, "Si_O_Si_bridges": 40, "oxygens_on_one_Si": 16, "O_O_bonds": 0}, "structure_from_the_learned_potentials": {"cell_angstrom": [10.5, 10.5, 31.0], "elements": "O O Si O O O O Si O O O Si O O O Si O Si Si O O O O O O O Si O Si Si O O O Si O O Si O Si O Si O O O O Si O O Si O Si O O O O Si O O Si O O Si Si O O Si Si O Si Si O O O O Hf O O O O O O O O O Hf Hf O Hf Hf O O Hf O Hf O O O Hf O Hf Hf O O O O O O Hf Hf O O O Hf Hf O O Hf O Hf O O Hf O O O Hf O O O O Hf Hf O Hf O O O Hf O O O O Hf Hf Pm Pm O O Pm Pm O O Pm O Pm Pm Pm Pm Pm O O O Pm O O O O O Pm O O O O O", "tags": "100010011000011001001011001001101010111110011001111100111000010011110011221211122212221211122112112121212221221112121211222212211112221121112121111111111111111111111111111111", "positions_angstrom": [[6.532, 9.888, 9.722], [10.329, 9.98, 5.552], [3.38, 1.358, 6.255], [6.757, 5.049, 8.449], [0.868, 9.471, 10.042], [6.169, 8.656, 5.752], [4.841, 9.188, 7.934], [4.489, 4.725, 14.845], [6.338, 0.647, 11.978], [3.032, 5.545, 5.327], [8.821, 7.913, 5.628], [7.364, 7.682, 6.295], [7.902, 3.769, 6.48], [7.992, 7.559, 10.395], [2.423, 2.58, 10.004], [0.332, 0.782, 6.37], [10.494, 8.426, 7.66], [3.8, 2.315, 9.254], [10.331, 9.633, 8.75], [9.469, 2.91, 8.476], [6.103, 4.464, 11.105], [4.723, 3.605, 9.076], [1.352, 7.528, 18.675], [4.606, 1.113, 10.086], [10.488, 4.592, 6.772], [1.016, 7.548, 5.361], [9.938, 3.889, 9.71], [3.54, 8.05, 5.99], [9.413, 3.357, 6.916], [6.648, 4.771, 12.624], [0.835, 0.046, 14.696], [0.295, 0.471, 7.974], [10.428, 2.901, 10.881], [10.304, 8.426, 6.03], [7.352, 3.458, 13.261], [1.853, 0.997, 5.935], [0.625, 9.998, 11.644], [7.73, 5.955, 12.419], [1.442, 2.5, 11.302], [4.163, 0.192, 13.677], [1.1, 9.006, 14.295], [9.912, 2.078, 6.048], [6.963, 6.157, 5.992], [6.861, 2.316, 9.781], [0.762, 4.735, 9.233], [3.625, 4.202, 6.093], [1.872, 6.428, 7.492], [1.431, 8.978, 12.632], [7.626, 8.688, 9.291], [1.496, 0.911, 11.727], [6.244, 3.905, 9.604], [7.787, 9.995, 19.869], [3.558, 1.579, 7.862], [3.666, 2.724, 5.404], [6.306, 9.279, 13.816], [6.249, 0.895, 10.378], [2.174, 8.194, 15.179], [4.324, 0.111, 5.788], [2.386, 6.914, 6.009], [5.187, 4.408, 6.461], [7.48, 7.823, 7.895], [8.743, 6.301, 11.183], [4.714, 9.126, 6.333], [2.556, 3.998, 7.317], [10.205, 6.527, 11.738], [8.349, 3.177, 14.516], [5.312, 10.023, 12.779], [1.925, 3.407, 12.511], [6.7, 4.818, 6.838], [1.29, 4.928, 7.728], [8.794, 4.925, 10.204], [8.834, 9.749, 9.19], [6.411, 5.686, 25.609], [1.161, 8.44, 23.848], [2.868, 3.241, 20.278], [1.153, 5.712, 23.657], [9.871, 4.507, 21.891], [1.205, 2.785, 16.006], [7.976, 4.654, 20.017], [4.665, 8.442, 23.836], [4.664, 0.466, 23.651], [6.412, 0.436, 25.604], [2.749, 7.053, 21.161], [2.909, 5.687, 25.603], [9.914, 9.56, 24.146], [8.159, 1.723, 25.241], [3.046, 5.422, 14.582], [8.16, 6.972, 25.238], [1.364, 0.566, 21.523], [8.4, 1.609, 14.909], [2.957, 1.831, 21.753], [4.661, 1.724, 25.235], [4.66, 3.19, 23.846], [4.618, 0.602, 21.493], [6.37, 4.572, 22.001], [9.911, 8.124, 25.673], [6.41, 9.76, 22.018], [8.165, 5.986, 21.511], [6.409, 8.127, 25.66], [4.624, 5.919, 21.469], [4.661, 6.976, 25.23], [4.633, 4.488, 20.038], [6.409, 2.877, 25.67], [4.695, 1.987, 19.943], [1.157, 3.187, 23.845], [9.908, 5.682, 25.609], [8.167, 8.436, 23.848], [10.172, 3.98, 16.424], [9.906, 4.306, 24.138], [9.908, 2.875, 25.666], [9.887, 2.541, 17.972], [3.239, 0.719, 16.405], [9.87, 3.666, 19.726], [2.908, 4.308, 24.138], [7.931, 7.293, 19.801], [2.914, 8.126, 25.659], [3.071, 8.412, 19.584], [9.914, 0.434, 25.617], [6.37, 3.219, 20.39], [2.679, 2.796, 18.37], [2.908, 2.876, 25.665], [2.914, 9.559, 24.134], [8.167, 0.461, 23.66], [4.662, 5.712, 23.653], [10.008, 7.044, 21.484], [1.159, 1.723, 25.237], [2.916, 0.435, 25.602], [2.904, 4.608, 22.018], [4.891, 7.157, 19.8], [6.393, 7.082, 21.868], [8.026, 0.618, 21.547], [6.411, 4.308, 24.14], [8.158, 3.183, 23.846], [1.158, 6.974, 25.237], [9.932, 10.186, 21.821], [4.705, 9.723, 19.985], [8.158, 5.711, 23.656], [1.142, 5.835, 21.555], [4.636, 9.107, 11.605], [3.714, 8.272, 17.674], [1.156, 0.465, 23.656], [2.954, 9.805, 22.04], [6.418, 9.559, 24.135], [6.351, 8.461, 20.388], [7.127, 5.511, 17.751], [2.696, 6.395, 16.835], [6.675, 3.056, 18.36], [4.39, 3.115, 14.928], [9.893, 7.612, 16.722], [1.266, 1.013, 17.644], [5.482, 5.22, 13.628], [4.929, 5.21, 16.368], [4.662, 9.507, 15.886], [7.776, 7.35, 16.707], [7.991, 1.012, 17.864], [9.973, 8.69, 19.804], [4.684, 2.432, 17.264], [3.63, 9.359, 9.746], [8.514, 10.05, 13.921], [9.597, 10.21, 11.956], [0.805, 2.142, 20.362], [9.837, 3.813, 14.216], [2.48, 1.768, 14.319], [10.122, 8.279, 14.46], [0.574, 5.709, 15.832], [6.358, 1.768, 21.827], [8.082, 3.982, 15.936], [6.053, 0.481, 16.873], [0.909, 5.471, 13.472], [9.637, 5.097, 18.074], [1.647, 9.996, 19.791], [8.428, 2.144, 20.313], [1.236, 4.663, 19.939], [9.822, 9.893, 17.7]]}, "structure_after_r2SCAN": {"cell_angstrom": [10.5, 10.5, 31.0], "elements": "O O Si O O O O Si O O O Si O O O Si O Si Si O O O O O O O Si O Si Si O O O Si O O Si O Si O Si O O O O Si O O Si O Si O O O O Si O O Si O O Si Si O O Si Si O Si Si O O O O Hf O O O O O O O O O Hf Hf O Hf Hf O O Hf O Hf O O O Hf O Hf Hf O O O O O O Hf Hf O O O Hf Hf O O Hf O Hf O O Hf O O O Hf O O O O Hf Hf O Hf O O O Hf O O O O Hf Hf Pm Pm O O Pm Pm O O Pm O Pm Pm Pm Pm Pm O O O Pm O O O O O Pm O O O O O", "tags": "100010011000011001001011001001101010111110011001111100111000010011110011221211122212221211122112112121212221221112121211222212211112221121112121111111111111111111111111111111", "positions_angstrom": [[6.552, 9.945, 9.626], [10.329, 9.98, 5.552], [3.38, 1.358, 6.255], [6.757, 5.049, 8.449], [0.896, 9.502, 10.018], [6.169, 8.656, 5.752], [4.841, 9.188, 7.934], [4.48, 4.769, 14.67], [6.398, 0.668, 11.904], [3.032, 5.545, 5.327], [8.821, 7.913, 5.628], [7.364, 7.682, 6.295], [7.902, 3.769, 6.48], [8.017, 7.584, 10.381], [2.39, 2.561, 9.938], [0.332, 0.782, 6.37], [10.494, 8.426, 7.66], [3.798, 2.32, 9.249], [10.331, 9.633, 8.75], [9.469, 2.91, 8.476], [6.085, 4.57, 11.037], [4.723, 3.605, 9.076], [1.26, 7.744, 18.286], [4.608, 1.118, 10.074], [10.488, 4.592, 6.772], [1.016, 7.548, 5.361], [9.931, 3.903, 9.701], [3.54, 8.05, 5.99], [9.413, 3.357, 6.916], [6.699, 4.808, 12.535], [1.018, 0.084, 14.636], [0.295, 0.471, 7.974], [10.411, 2.913, 10.872], [10.304, 8.426, 6.03], [7.358, 3.41, 13.021], [1.853, 0.997, 5.935], [0.63, 10.005, 11.628], [7.809, 5.968, 12.38], [1.43, 2.509, 11.253], [4.232, 0.171, 13.504], [1.24, 9.043, 14.202], [9.912, 2.078, 6.048], [6.963, 6.157, 5.992], [6.864, 2.35, 9.743], [0.772, 4.733, 9.229], [3.625, 4.202, 6.093], [1.872, 6.428, 7.492], [1.529, 9.008, 12.537], [7.625, 8.707, 9.284], [1.483, 0.937, 11.708], [6.242, 3.922, 9.589], [7.783, 10.278, 19.372], [3.558, 1.579, 7.862], [3.666, 2.724, 5.404], [6.421, 9.326, 13.768], [6.276, 0.918, 10.325], [2.395, 8.232, 14.953], [4.324, 0.111, 5.788], [2.386, 6.914, 6.009], [5.187, 4.408, 6.461], [7.48, 7.823, 7.895], [8.804, 6.332, 11.148], [4.714, 9.126, 6.333], [2.556, 3.998, 7.317], [10.291, 6.533, 11.647], [8.406, 3.153, 14.232], [5.439, 10.006, 12.682], [1.992, 3.429, 12.417], [6.7, 4.818, 6.838], [1.29, 4.928, 7.728], [8.806, 4.962, 10.156], [8.842, 9.759, 9.184], [6.382, 5.937, 25.102], [1.132, 8.691, 23.341], [2.806, 3.454, 19.803], [1.124, 5.964, 23.15], [9.832, 4.771, 21.366], [1.224, 2.835, 15.548], [7.892, 4.923, 19.505], [4.636, 8.693, 23.33], [4.634, 0.718, 23.145], [6.382, 0.687, 25.097], [2.739, 7.301, 20.725], [2.879, 5.939, 25.096], [9.884, 9.811, 23.639], [8.13, 1.974, 24.734], [3.08, 5.497, 14.321], [8.131, 7.223, 24.732], [1.33, 0.816, 21.041], [8.522, 1.606, 14.695], [2.943, 2.049, 21.27], [4.632, 1.976, 24.728], [4.63, 3.442, 23.339], [4.594, 0.826, 20.994], [6.332, 4.817, 21.508], [9.882, 8.376, 25.166], [6.389, 9.999, 21.507], [8.163, 6.268, 20.988], [6.38, 8.378, 25.153], [4.614, 6.136, 20.98], [4.632, 7.228, 24.723], [4.59, 4.704, 19.541], [6.38, 3.128, 25.163], [4.673, 2.211, 19.467], [1.128, 3.439, 23.338], [9.879, 5.934, 25.102], [8.138, 8.688, 23.341], [10.232, 4.031, 16.067], [9.877, 4.558, 23.632], [9.878, 3.126, 25.159], [9.952, 2.651, 17.592], [3.278, 0.793, 16.13], [9.849, 3.885, 19.322], [2.878, 4.559, 23.632], [7.976, 7.598, 19.311], [2.885, 8.378, 25.153], [3.014, 8.653, 19.171], [9.885, 0.686, 25.111], [6.337, 3.451, 19.924], [2.584, 2.858, 17.952], [2.879, 3.127, 25.159], [2.885, 9.81, 23.628], [8.137, 0.712, 23.154], [4.633, 5.963, 23.146], [10.007, 7.312, 20.966], [1.13, 1.974, 24.731], [2.886, 0.686, 25.095], [2.868, 4.849, 21.523], [4.86, 7.392, 19.378], [6.406, 7.333, 21.369], [7.988, 0.869, 21.067], [6.382, 4.559, 23.633], [8.128, 3.435, 23.339], [1.129, 7.225, 24.73], [9.896, 10.415, 21.322], [4.668, 9.955, 19.488], [8.129, 5.962, 23.15], [1.134, 6.105, 21.036], [4.817, 9.046, 11.513], [3.725, 8.386, 17.311], [1.127, 0.716, 23.15], [2.92, 10.026, 21.514], [6.388, 9.811, 23.628], [6.337, 8.69, 19.88], [7.142, 5.502, 17.241], [2.74, 6.542, 16.486], [6.666, 3.179, 17.912], [4.383, 3.16, 14.731], [9.898, 7.526, 16.558], [1.206, 1.058, 17.111], [5.577, 5.278, 13.565], [4.859, 5.274, 16.199], [4.71, 9.64, 15.677], [7.801, 7.333, 16.233], [8.022, 1.221, 17.487], [9.923, 9.024, 19.386], [4.652, 2.446, 17.018], [3.682, 9.423, 9.784], [8.618, 9.956, 14.019], [9.613, 10.156, 12.016], [0.734, 2.446, 20.054], [9.85, 3.866, 13.889], [2.62, 1.76, 14.092], [10.27, 8.334, 14.407], [0.66, 5.786, 15.549], [6.323, 2.007, 21.35], [8.114, 3.998, 15.615], [6.088, 0.59, 16.604], [0.99, 5.411, 13.301], [9.604, 5.237, 17.638], [1.565, 10.275, 19.272], [8.404, 2.407, 19.874], [1.229, 4.909, 19.429], [9.734, 9.986, 17.209]]}, "notes_on_the_results": {"known_limit": "Where our DFT code holds a lanthanide's 4f shell in the core, it uses pslibrary's PAW files with an added f projector. That projector was set by agreement with VASP, so a repeat in VASP isn't wholly independent. "}, "run_times": ["melt and quench of 2 cells with the learned potential PET-MAD, 64 runs (174 atoms): 4,081 to 6,000 s each on 4 vCPUs (AMD EPYC).", "r²SCAN relaxation in our DFT code, 128 runs (174 atoms): 169 to 997 s each on 16 vCPUs (AMD EPYC, Intel Xeon).", "HSE06 single point in our DFT code, 4 runs (174 atoms): 548 to 1,548 s each on 16 vCPUs (AMD EPYC, Intel Xeon)."]}